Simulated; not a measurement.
{"formula": "NaSi3BO8", "space_group": "P-1", "property": "relaxed structure and ground state", "method": {"name": "LAK", "program": "VASP 6.6.1", "in_general": "The crystal is relaxed with density functional theory in VASP, a plane-wave PAW code, using LAK, a meta-GGA functional, with spin. DFT starts from a learned potential's guess (PET-MAD or PET-OMat) where that lies near the starting structure, and from the starting structure too where the guess goes far. A few collinear magnetic orders are tried wherever a moment survives, and the relaxation keeps the starting symmetry unless such an order lowers it. All this is at 0 K, for perfectly ordered crystals, without zero-point energy, spin–orbit coupling, a Hubbard U or long-range dispersion forces. VASP gives the energies, forces and stresses, and our own optimiser moves the atoms and the cell, with the stress corrected for the finite cutoff."}, "structure": {"cell": {"a": 6.809, "b": 7.181, "c": 7.423, "alpha": 115.65, "beta": 100.59, "gamma": 107.04}, "sites": [["Na", "2i", 0.1311, 0.2623, 0.2471], ["Si", "2i", 0.21, 0.8166, 0.1955], ["Si", "2i", 0.3184, 0.8007, 0.5987], ["Si", "2i", 0.3538, 0.5458, 0.8166], ["B", "2i", 0.2212, 0.1719, 0.8522], ["O", "2i", 0.0026, 0.1417, 0.8729], ["O", "2i", 0.2027, 0.7072, 0.3467], ["O", "2i", 0.2107, 0.9397, 0.7486], ["O", "2i", 0.2345, 0.6506, 0.9795], ["O", "2i", 0.2721, 0.2783, 0.7292], ["O", "2i", 0.2742, 0.5677, 0.6062], ["O", "2i", 0.3827, 0.3107, 0.0755], ["O", "2i", 0.4187, 0.0632, 0.3268]], "relaxed_in": "LAK", "starting_structure": "a measured one from the Crystallography Open Database", "before_relaxation": {"space_group": "P-1", "cell": {"a": 6.808, "b": 7.206, "c": 7.439, "alpha": 115.3, "beta": 100.71, "gamma": 106.94}, "sites": [["Na", "2i", 0.133, 0.2657, 0.2507], ["Si", "2i", 0.2097, 0.8155, 0.1962], ["Si", "2i", 0.3203, 0.8046, 0.601], ["Si", "2i", 0.3544, 0.5492, 0.8202], ["B", "2i", 0.2215, 0.1737, 0.8505], ["O", "2i", 0.0037, 0.144, 0.8714], ["O", "2i", 0.206, 0.7088, 0.3492], ["O", "2i", 0.2116, 0.9438, 0.746], ["O", "2i", 0.2336, 0.651, 0.9812], ["O", "2i", 0.2733, 0.2833, 0.7303], ["O", "2i", 0.2757, 0.5744, 0.6118], ["O", "2i", 0.3829, 0.309, 0.0718], ["O", "2i", 0.4171, 0.0601, 0.3241]]}}, "values": {"volume_Å3_per_atom": 11.22, "density_g_per_cm3": 2.8, "formation_energy_eV_per_atom": -2.848, "band_gap_eV": 6.02, "least_direct_gap_eV": 6.12, "magnetic_order": "none"}, "measured": ["Measured at an unlisted temperature: a = 6.808 Å, b = 7.206 Å, c = 7.439 Å, α = 115.30°, β = 100.71° and γ = 106.94° (Fleet, American Mineralogist 77, 76, 1992; COD 9001401). The relaxed volume is 0.9% smaller. In the measured cell, the relaxed fractional coordinates put every atom within 0.05 Å of its measured place."], "notes_on_the_results": {"notes": ["Relaxed NaSi₃BO₈: space group P-1, 26 atoms in the primitive cell, 11.22 Å³ per atom, 2.80 g/cm³", "Neighbours: Na has 7 O (5 at 2.35 to 2.44 and 2 at 2.81 to 2.86 Å) [1 more O at 3.12 Å]. Si1, Si2 and Si3 have 4 O at 1.59 to 1.65 Å [SiO₄ tetrahedron, angles 104 to 115°]. B has 4 O (1 at 1.45, 1 at 1.47 and 2 at 1.49 Å). O1 has 1 B at 1.49 Å, 1 Si at 1.60 Å (B–O–Si 142°) and 2 Na at 2.41 and 2.44 Å. O2 and O8 have 2 Si at 1.61 to 1.63 Å (136 to 146° apart) and 1 Na at 2.81 to 2.86 Å. O3 and O7 have 1 B at 1.47 to 1.49 Å, 1 Si at 1.59 to 1.61 Å (B–O–Si 135 to 138°) and 1 Na at 2.35 to 2.37 Å. O4 has 2 Si at 1.61 and 1.62 Å (159° apart). O5 has 1 B at 1.45 Å and 1 Si at 1.61 Å (B–O–Si 125°). O6 has 2 Si at 1.64 and 1.65 Å (128° apart) and 1 Na at 2.37 Å. The shortest Na–B distance is 2.94 Å, Si–Si 2.95 Å, Na–Si 3.25 Å and Na–Na 3.54 Å.", "Formation energy: −2.848 eV per atom, from bcc Na (space group Im-3m), Si (space group Fd-3m), α-rhombohedral B (space group R-3m) and O₂ molecules.", "Magnetism: no moments survive from a start with parallel spins.", "Band gap (LAK): 6.02 eV, indirect, from the zone-boundary point k = (0.5, −0.5, 0) to Γ. The least direct gap is 6.12 eV, at Γ. Here k is in the reciprocal axes of the conventional cell."]}, "run_times": {"this_calculation": ["The learned potential PET-MAD, first guess at the structure, which DFT may not use (26 atoms): 19 s on 4 vCPUs (Intel Xeon).", "VASP, LAK single point, 2 runs (26 atoms): 3.7 min (80 k-points) and 4.5 min (3×3×3 k-mesh, spin-polarised, light settings) on 16 vCPUs (AMD EPYC).", "The learned potential PET-OMat, finite-difference Hessian to precondition DFT's relaxation (26 atoms): 16 s on 4 vCPUs (AMD EPYC).", "VASP, LAK relaxation (26 atoms, 3×3×3 k-mesh, 5 steps): 12 min on 16 vCPUs (AMD EPYC).", "VASP, LAK single point with band energies (26 atoms, 36 k-points, bands at 184 k-points): 18 min on 16 vCPUs (AMD EPYC).", "Together these used 10 vCPU-hours."]}}